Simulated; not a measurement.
{"formula": "SrTa2O6", "space_group": "P-31m", "property": "electric field gradients and quadrupole couplings", "method": {"name": "r²SCAN", "program": "dft", "known_error": "In our tests on 74 crystals, 83 quadrupole couplings of various elements lay typically 10% from the measured ones, and within 25% four times in five, though small ones can be far off."}, "notes": ["The gradients are for atoms at rest. Vzz is the tensor's principal value of largest size. A coupling is the size of eQVzz/h, for the isotope's tabulated quadrupole moment Q (Stone, IAEA, INDC(NDS)-0833, 2021).", "Spin–orbit coupling is left out, which can move the gradients at and beside Ta. In our tests it moved some heavy elements' by next to nothing, and Bi's in Bi₂Se₃ by over half.", "The remaining notes are on the crystal's structure and ground state.", "In a wide-gap oxide of Ti, V, Nb, Ta, Mo or W, the gap in r²SCAN is typically 0 to 15% below the measured edge of absorption, by our tests."], "structure": {"cell": {"a": 5.314, "c": 5.305}, "sites": [["Sr", "1a", 0, 0, 0], ["Ta", "2d", "1/3", "2/3", 0.5], ["O", "6k", 0.3817, 0, 0.2934]], "relaxed_in": "r²SCAN", "starting_structure": "a calculated one from the Alexandria database"}, "values": {"sites": {"Sr": {"Vzz_1e21_V_per_m2": -1.5, "asymmetry": 0.0, "isotope": "87Sr", "quadrupole_coupling_size_MHz": 11.1, "highest_NQR_line_MHz": 1.85}, "Ta": {"Vzz_1e21_V_per_m2": 3.2, "asymmetry": 0.0, "isotope": "181Ta", "quadrupole_coupling_size_MHz": 245, "highest_NQR_line_MHz": 52.5}, "O": {"Vzz_1e21_V_per_m2": 0.68, "asymmetry": 0.22, "Vzz_axis": "at right angles to c", "isotope": "17O", "quadrupole_coupling_size_MHz": 0.422, "highest_NQR_line_MHz": 0.125}}}, "ground_state": {"method": "r²SCAN", "program": "dft", "energy_above_hull_meV_per_atom": 36, "magnetic_order": "none"}, "notes_on_the_results": {"notes": ["By Löwdin's projections, O's p orbital along the axis of Vzz holds 1.65 electrons, and the two across it 1.65 each on average. These counts move charge from anions to cations, so they compare only between sites with like neighbours, and to about 0.03 electron. In our tests an imbalance of under 0.2 electron followed the gradient poorly.", "The remaining notes are on the crystal's structure and ground state.", "The crystal lies 36 meV per atom above another structure of this formula, a measured one (COD 1534928) in space group Pnma."]}, "run_times": {"this_property": ["r²SCAN single point with electric field gradients (9 atoms, 7×7×7 k-mesh): 7 s on 4 vCPUs (AMD EPYC).", "r²SCAN single point (9 atoms, 7×7×7 k-mesh): 7 s on 4 vCPUs (AMD EPYC).", "Together these used 56 vCPU-seconds."]}}